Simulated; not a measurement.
{"fragment": "CH3O", "formula": "CH3O", "covered_by": "hfac*, 3 in the cell, or 1.7 a nm²", "abbreviations": {"hfac": "hexafluoroacetylacetonate, C5HO2F6"}, "face": "Rh(211)", "about": "Part of a network of reactions for the thermal atomic layer deposition of Rh on itself. The slab was cut from the crystal at rev-vdW-DF2's lattice (a = 3.811 Å), and is 8.4 Å thick, with its lowest 50% of atoms held. It has (111) terraces three atoms wide, between (100) steps. In rev-vdW-DF2's tests of this slab with Cl, CO and an adatom, a finer k-mesh than the energies' moved an energy of adsorption by up to 0.02 eV (1.3%), a wider cell (where the site was the same) by 0.006 eV (0.4%), and more held layers by 0.03 eV (1.7%), where the percentages are of those energies' mean size. The clean slab has no moment in rev-vdW-DF2, but r²SCAN+rVV10 has a magnetic state that is 2 meV an atom lower, which isn't used.", "method": "Plane-wave PAW DFT in our DFT code. rev-vdW-DF2 made the structures and vibrations, from starts that learned potentials proposed, and r²SCAN+rVV10, optB88-vdW and RPBE are single points on those structures. optB88-vdW is close kin to rev-vdW-DF2, so their agreement shows little. RPBE has no dispersion, so it binds large fragments too weakly, to the slab and to each other. A star marks what is adsorbed. Energies are electronic, with no zero-point energy unless they say so. PET-MAD ran with D3 dispersion. The slab is Rh120, with its lowest 60 atoms held, in a cell of 1.78 nm² by 27.5 Å, with a dipole correction. Its k-mesh is 2×2 shifted for structures and 2×2 shifted for energies, which are extrapolated from a Gaussian smearing of 0.2 eV. Each energy had a search for lower electronic states. rev-vdW-DF2's also tested for a magnet, and the other methods have spin only where it found one. In a bond or a structure the slab's atoms are marked (s) and the layer's (l), and z is from the slab's highest atom under the layer alone. Atoms count as bonded within 1.22 times the sum of their covalent radii plus 0.1 Å, and hollows of different stacking aren't told apart. Wavenumbers are with the slab held still, so by the reduced mass the stretch of a bond to one of its atoms is too low, by up to about half where that atom is much the lighter. The layer is held still too, so the stretch of a heavy atom's bond to one of its light atoms can be several times too low. The layer's copies are spectators, and whatever the equation names is added to them. Every structure has that same count, which stay whole on the slab but are arranged anew, and its energy is taken against the layer alone, as its own search arranged it, which needn't be the lowest way. What is added can squeeze the spectators into the rest of a small cell, which can cost more than on a wide face at this coverage. Only a metal atom that is added, bare or in a complex, may bond to spectators, and not if one of its ligands is their like. Any other bond to one counts as another species, and so as another step. Whether such a layer would form, or last at a process's temperature, isn't tested here.", "the_layer_alone_in_rev-vdW-DF2": {"copies_by_their_bonds": {"C to 1 Rh (×2); O to 1 Rh (×2)": 3}}, "known_errors": ["Against 9 binding energies of H, O and small molecules on Ru, Rh and Ir, derived from measurements, the mean absolute error was 0.33 eV (29% of the mean size) in rev-vdW-DF2, 0.49 (43%) in r²SCAN+rVV10, 0.33 (29%) in optB88-vdW and 0.29 (25%) in RPBE. In rev-vdW-DF2, all of them were too strong. RPBE's error is mostly that of NH₃ and two alkanes, which it binds too weakly or not at all. In rev-vdW-DF2, 7 differences between them of over 0.2 eV (0.61 on average) were 25% off, and 100% had the right sign. So rev-vdW-DF2 missed our pass mark (0.2 eV and 25%, with differences under 50% off and 85% right in sign). Trends between faces are barely tested. No measured case had a halogen, a precursor or a large ligand, or was on Mo or a compound.", "That check is of clean faces. Among spectators only two values were checked, water's binding among O on Ru and CO's barrier to burning among O on Rh (with 0.44 of a layer, against the measured 0.5), and the mean absolute error was 0.18 eV (20% of the mean size) in rev-vdW-DF2, 0.33 (37%) in r²SCAN+rVV10, 0.18 (21%) in optB88-vdW and 0.27 (30%) in RPBE. These are too few for a pass.", "A lower arrangement may exist. A fragment that is no step's reactant has seldom had such a start.", "Of 161 random states and tops on covered faces, a search twice as long from another seed found one lower by over 0.1 eV for 29 (18%), by 1.12 eV at most, and only a higher one for 25. It found one for 1 of the 2 that had none.", "In 14 random cases with no spin in the narrower cells, VASP's r²SCAN+rVV10 gave the saddles' heights over their two ends within 0.008 eV of this program's on average (1.0% of their mean size), and 0.04 eV at worst."], "search": "The learned potential PET-MAD relaxed 66 starts, and then 32 changes to the lowest. Some were set aside, as it broke up (3 starts); it bonded to a spectator (3 starts). Another learned potential relaxed the lowest again. DFT relaxed 4 of the proposed structures.", "reaction": "CH4(g) + H2O(g) → CH3O* + 1.5 H2(g)", "its_energy_eV": {"covered": {"rev-vdW-DF2": 0.36, "r²SCAN+rVV10": 0.38, "optB88-vdW": 0.24, "RPBE": 1.07, "range": "0.83 eV, 162% of their mean size (0.14 eV without RPBE)", "signs": "agree"}, "clean": {"rev-vdW-DF2": 0.4, "r²SCAN+rVV10": 0.38, "optB88-vdW": 0.31, "RPBE": 1.11}}, "rise_from_the_clean_face_eV": {"rev-vdW-DF2": -0.04, "r²SCAN+rVV10": 0.0, "optB88-vdW": -0.07, "RPBE": -0.04, "range": "0.07 eV, of values near zero (0.07 eV without RPBE)", "signs": "too near zero to tell"}, "in_rev-vdW-DF2": {"bonded": "O to 2 Rh", "bonded_on_the_clean_face": "O to 2 Rh", "bonds_to_the_slab_Å": {"O5–Rh(s)": [2.04, 2.05]}, "own_bonds_Å": {"C1–H2": 1.1, "C1–H3": 1.1, "C1–H4": 1.1, "C1–O5": 1.44}, "bader_charge_e": -0.35, "bader_charges_e": {"C1": 0.46, "H2": 0.04, "H3": 0.03, "H4": 0.04, "O5": -0.93}, "work_function_eV": {"the_layer_alone": 5.8, "with_it": 5.65}, "wavenumbers_cm-1": "67 110 131 185 338 369 959 1110 1120 1402 1421 1424 2918 2993 3004", "to_the_nearest_spectators_Å": ["H3–F(l) 2.74", "H2–F(l) 2.86", "H4–F(l) 3.34"], "structure_Å": "C1 0.00 0.00 2.64; H2 0.14 0.87 3.29; H3 -1.06 -0.09 2.37; H4 0.33 -0.91 3.17; O5 0.83 0.18 1.48; Rh(s) 0.33 1.46 -0.04; Rh(s) 0.86 -1.18 -0.05; F(l) -3.62 -1.05 2.15; F(l) 2.52 2.46 3.22; F(l) -0.41 -4.05 4.05"}, "notes": ["Some of the clean face's values are from a cell of another width."], "run_times": ["a search for a fragment's layers with the learned potential PET-MAD (218 atoms): 7,872 s on 16 vCPUs (AMD EPYC).", "anneals by molecular dynamics, and relaxations with a learned potential, and not DFT (162 atoms): 142 s on one shared H100.", "relaxations with a learned potential, and not DFT, 2 runs (162 to 167 atoms): 3 s each on one shared H100.", "rev-vdW-DF2 relaxation of a slab in our DFT code, 9 runs (162 to 167 atoms): 321 to 812 s each on 16 vCPUs (AMD EPYC).", "rev-vdW-DF2 single point on a slab in our DFT code, with a search for lower electronic states, 3 runs (162 to 167 atoms): 86 to 798 s each on 16 vCPUs (AMD EPYC).", "a search for a fragment's poses with the learned potential PET-MAD (125 atoms): 262 s on 16 vCPUs (Intel Xeon).", "a search for a fragment's poses among spectators with the learned potential PET-MAD (167 atoms): 1,182 s on 16 vCPUs (Intel Xeon).", "r²SCAN+rVV10 single point on a slab in our DFT code, with a search for lower electronic states, 2 runs (162 to 167 atoms): 366 to 538 s each on 16 vCPUs (AMD EPYC).", "optB88-vdW single point on a slab in our DFT code, with a search for lower electronic states, 2 runs (162 to 167 atoms): 151 to 194 s each on 16 vCPUs (AMD EPYC, Intel Xeon).", "RPBE single point on a slab in our DFT code, with a search for lower electronic states, 2 runs (162 to 167 atoms): 92 to 117 s each on 16 vCPUs (AMD EPYC).", "rev-vdW-DF2 force constants of an adsorbate by finite differences in our DFT code (167 atoms): 2,478 s on 16 vCPUs (Intel Xeon)."]}